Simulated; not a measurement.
{"formula": "Y2Au", "space_group": "Pnma", "property": "orbital make-up of the electronic states", "method": {"name": "r²SCAN, with Löwdin's projections of the states", "program": "our DFT code", "known_error": "In our tests on 61 crystals, our DFT code and VASP agreed within 0.05 eV on a centre and 1 point on a share nine times in ten, but another choice of orbitals often changes a share by 10 to 60% of itself, and typically moves a centre by 0.1 eV, or by 0.3 for an early metal's d and 0.7 for a metal's p."}, "notes": ["Our DFT code projects the states on free atoms' orbitals, made orthogonal by Löwdin's method, and our own script averages over energy, so counts and shares are approximate.", "A shell's centre is the mean energy of the middle 80% of its filled states, over all its element's atoms, and its marks are the means around their 10% and 90% points. Its count includes its share of the bonds, so a formally empty shell has one too.", "Energies are from the Fermi level, and states are counted down to −12 eV, or −17 for Y 4d. A shell may have gaps between its marks, so its centre is a mean and needn't be a level. Weight in a distant band can pull a mark far out, and the centre too.", "Densities of states are of both spins, and are converged to about 5%, except beside narrow peaks and in dips. Those at the Fermi level are averaged over about 0.1 eV, so beside a steep edge they take in its tail.", "The rest of the states lies in shells that aren't named, such as most elements' outer s, or in no orbital, as between the atoms. Most metals' empty p shells aren't projected on, so their neighbours' counts and shares take in part of that weight.", "The d shell of Y is wide enough to take in part of the neighbours' states, so its weight in the filled states and at the Fermi level can be too high.", "These states are calculated without spin–orbit coupling, which would split Au 5d."], "values": {"filled_shells": {"Y 4d": {"electrons_per_atom": 2.1, "centre_eV": -1.64, "lower_mark_eV": -5.0, "upper_mark_eV": -0.2}, "Au 5d": {"electrons_per_atom": 9.5, "centre_eV": -5.07, "lower_mark_eV": -5.3, "upper_mark_eV": -4.9}}, "states_at_the_fermi_level_per_eV_per_atom": 0.84, "mean_states_per_eV_per_atom_in_ranges_from_the_fermi_level": {"−1.5 to 0 eV": 0.76, "−0.3 to 0 eV": 0.98, "0 to 0.3 eV": 0.72, "0 to 1.5 eV": 0.95}, "shares_at_the_fermi_level_percent": {"Y 4d": 76, "Au 5d": 3, "the rest": 22}, "states_at_the_fermi_level_per_eV_per_atom_of_its_element": {"Y 4d": 0.95, "Au 5d": 0.072}}, "structure": {"cell": {"a": 7.144, "b": 4.977, "c": 8.919}, "sites": [["Y", "4c", 0.0122, 0.25, 0.1735], ["Y", "4c", 0.146, 0.25, 0.5837], ["Au", "4c", 0.2429, 0.25, 0.9034]], "relaxed_in": "r²SCAN", "starting_structure": "a measured one from the Crystallography Open Database"}, "ground_state": {"method": "r²SCAN", "program": "our DFT code", "energy_above_hull_meV_per_atom": 0, "magnetic_order": "none"}, "notes_on_the_results": {"notes": ["Within 1.5 eV of the Fermi level the density of states, per eV and atom and averaged over about 0.1 eV, is highest (2.07) at +1.15 eV. Within 1.5 eV of the Fermi level it is lowest (0.22) at +0.60 eV."]}, "run_times": {"this_property": ["Our DFT code, r²SCAN single point with density of states (12 atoms, 140 k-points, 936-point k-mesh for the density of states): 24 s on 16 vCPUs (AMD EPYC)."]}}